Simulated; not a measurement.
{"series": "Layers of CH3CH(CH3)O*, on the faces of conductors", "what_changes": "the face", "about": "These values are gathered from the members' own records, and the series may have further members that aren't given here. A pair of members is compared in the methods that have both. The methods disagree on it if two put it in opposite orders, each by more than any stated margin, and it's otherwise too close to tell if one is within that margin. Signs are counted likewise. A percentage is null where the mean size is within the margin. Agreement between methods doesn't show that they're right.", "quantities": [{"quantity": "the rise in the mean energy of a copy from a lone one to 3 a nm², with the layer's energy taken as linear between the calculated counts, in eV", "methods_and_checks": ["Plane-wave PAW DFT. rev-vdW-DF2 made the structures and vibrations, from starts that learned potentials proposed, and r²SCAN+rVV10, optB88-vdW and RPBE are single points on those structures. optB88-vdW is close kin to rev-vdW-DF2, so their agreement shows little. RPBE has no dispersion, so it binds large fragments too weakly, to the slab and to each other. A star marks what is adsorbed. Energies are electronic, with no zero-point energy unless they say so. PET-MAD ran with D3 dispersion. Each layer is the lowest that was found with every copy whole and touching the slab, and with no atom of the slab over about 1.8 Å from its site. It has to repeat with the cell, so an order that doesn't fit is missed. Copies may not come within bonding distance, of about 1.25 single bonds, except by metal, Si or B atoms, or as bare P. Nothing here tests a layer against breaking up, or against a compound of the film. Against the 7 densest layers seen in vacuum on Ru and Rh, the mean absolute error was 0.10 of a layer (17% of the mean size) in rev-vdW-DF2, 0.14 (23%) in r²SCAN+rVV10, 0.10 (17%) in optB88-vdW and 0.08 (14%) in RPBE. Ours end where one more molecule binds by under 30 kT, partly at assumed temperatures, and Cl's and Br's were 56% and 31% too dense in rev-vdW-DF2, though slow sticking may limit the measured ones. Against 2 measured falls of binding with coverage on Ru, the mean absolute error was 0.18 eV (41% of the mean size) in rev-vdW-DF2, 0.15 (34%) in r²SCAN+rVV10, 0.18 (40%) in optB88-vdW and 0.07 (16%) in RPBE. So rev-vdW-DF2 met our pass mark (20% in the layers, and 0.2 eV and 50% in the falls). No measured case was of a large ligand, or on Mo or a compound."], "members": [{"member": "Al₃Ti(110)", "note": "Its own record lists doubts.", "rev-vdW-DF2": 0.01, "r²SCAN+rVV10": 0.01, "optB88-vdW": -0.02, "RPBE": 0.14}, {"member": "C49-TiSi₂(021)", "note": "Its own record lists doubts.", "rev-vdW-DF2": 0.2, "r²SCAN+rVV10": 0.24, "optB88-vdW": 0.18, "RPBE": 0.35}, {"member": "C54-TiSi₂(111)", "note": "It includes a rebuilding of the face, and so isn't only the copies' effect on each other.", "rev-vdW-DF2": -0.14, "r²SCAN+rVV10": -0.14, "optB88-vdW": -0.21, "RPBE": -0.03}, {"member": "C54-TiSi₂(131)", "note": "Its own record lists doubts.", "rev-vdW-DF2": 0.01, "r²SCAN+rVV10": 0.0, "optB88-vdW": -0.02, "RPBE": 0.15}, {"member": "TiN(100)", "note": "Its own record lists doubts.", "rev-vdW-DF2": -0.11, "r²SCAN+rVV10": -0.11, "optB88-vdW": -0.15, "RPBE": 0.06}, {"member": "TiSi(210)", "note": "Its own record lists doubts.", "rev-vdW-DF2": -0.04, "r²SCAN+rVV10": -0.05, "optB88-vdW": -0.08, "RPBE": 0.11}, {"member": "Ti₅Si₃(0001)", "note": "Its own record lists doubts.", "rev-vdW-DF2": 0.46, "r²SCAN+rVV10": 0.49, "optB88-vdW": 0.42, "RPBE": 0.39}, {"member": "γ-TiAl(110)", "note": "Its own record lists doubts.", "rev-vdW-DF2": 0.04, "r²SCAN+rVV10": 0.06, "optB88-vdW": 0.02, "RPBE": 0.12}], "agreement": {"margin": 0.03, "all methods but RPBE": {"on_each_member's_sign": {"agree": 5, "disagree": 0, "too_close_to_tell": 3}, "on_each_pair's_order": {"agree": 24, "disagree": 0, "too_close_to_tell": 4}}, "all methods": {"on_each_member's_sign": {"agree": 2, "disagree": 2, "too_close_to_tell": 4}, "on_each_pair's_order": {"agree": 22, "disagree": 0, "too_close_to_tell": 6}}, "r²SCAN+rVV10 against rev-vdW-DF2": {"on_each_member's_sign": {"agree": 6, "disagree": 0, "too_close_to_tell": 2}, "on_each_pair's_order": {"agree": 24, "disagree": 0, "too_close_to_tell": 4}, "mean_difference": 0.00875, "mean_absolute_difference_as_percent_of_the_mean_size": 10.9, "mean_absolute_difference_in_changes_between_members_as_percent_of_their_mean_size": 10.2}, "optB88-vdW against rev-vdW-DF2": {"on_each_member's_sign": {"agree": 5, "disagree": 0, "too_close_to_tell": 3}, "on_each_pair's_order": {"agree": 24, "disagree": 0, "too_close_to_tell": 4}, "mean_difference": -0.0363, "mean_absolute_difference_as_percent_of_the_mean_size": 28.7, "mean_absolute_difference_in_changes_between_members_as_percent_of_their_mean_size": 8.2}, "RPBE against rev-vdW-DF2": {"on_each_member's_sign": {"agree": 3, "disagree": 2, "too_close_to_tell": 3}, "on_each_pair's_order": {"agree": 22, "disagree": 0, "too_close_to_tell": 6}, "mean_difference": 0.107, "mean_absolute_difference_as_percent_of_the_mean_size": 99.0, "mean_absolute_difference_in_changes_between_members_as_percent_of_their_mean_size": 36.1}}}]}